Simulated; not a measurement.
{"material": "amorphous Al₅₉P₂₃Si₁₈ oxide", "family": "silicate glasses and oxynitrides", "design": {"base": "Al", "second": "Si", "second_percent": 18, "third": "P", "third_percent": 23, "fourth": null, "fourth_percent": 0, "nitrogen": 0}, "nominal_atomic_percent": {"Al": 20.92, "O": 64.54, "P": 8.16, "Si": 6.38}, "method": "One cell of this glass, which learned potentials quenched from the melt and DFT then relaxed. One cell's values scatter about the glass's. Springs kept the hot anions from pairing. So fast a quench leaves more disorder than a real glass has, and the composition may really crystallise or unmix. VASP then calculated the cells in r²SCAN+rVV10 at one k-point, without spin. A learned potential proposes how the ions follow a strain or a field, and directions in which it slides are pinned. That can leave one cell's modulus a fifth too high. The moduli are Voigt's averages, an upper bound. Neighbours are counted within 1.32 times the cation's usual distance to its three nearest anions, and their means are over the cations. The mean bond length averages each kind of bond's median. The formation energy is from the elements' crystals and molecules, with no correction. The electrons' responses are plain r²SCAN's. The spectrum is of independent electrons on a finer mesh, with the empty bands raised by HSE06's shift. Tauc's line is fitted where α is 30,000 to 200,000 per cm, and no gap is given where it ends well below the cells' lowest transitions. The index is at 633 nm, from ε∞ in a finite field, with that spectrum's dispersion.", "check_against_measurements": {"summary": "Against measurements on dense films and bulk glasses of oxides and oxynitrides, this method's mean error, and its root-mean-square error in a change, were: density 1% low and 5% (45 cases); Young's modulus 18% low and 21% (29 cases); index 1% high and 3% (34 cases); dielectric constant κ 3% low and 37% (76 cases); Tauc gap 13% low and 23% (31 cases, and 1 with no value). Over amorphous materials of all sorts, they were 1% high and 2% for 50 bond lengths, and 1% high and 13% for 53 coordination numbers. No formation energy or thermal conductivity was compared.", "properties": {"density": {"bar": "met", "least_change_taken_as_resolved": "12%"}, "Young's modulus": {"bar": "missed, with an error in a change of 21% (23% among films), against a bar of 11% and 64% for predicting no change", "least_change_taken_as_resolved": "26%"}, "refractive index": {"bar": "missed, with an error in a change of 4.1% among films, against a bar of 3.5% and 19% for predicting no change", "least_change_taken_as_resolved": "7%"}, "dielectric constant κ": {"bar": "missed, with an error in a change of 37% (45% among films), against a bar of 15% and 90% for predicting no change", "least_change_taken_as_resolved": "45%"}, "Tauc gap": {"bar": "missed, with an error in a change of 23%, against a bar of 9% and 39% for predicting no change", "least_change_taken_as_resolved": "26%"}, "mean bond length": {"bar": "missed, with an error in a change of 2.7% among films, against a bar of 2% and 22% for predicting no change", "least_change_taken_as_resolved": "4%"}, "mean coordination number": {"bar": "missed, with an error in a change of 13% (15% among films), against a bar of 10% and 69% for predicting no change", "least_change_taken_as_resolved": "17%"}}}, "atoms_in_the_cell": {"Al": 22, "O": 67, "P": 8, "Si": 7}, "density_g_per_cm3": 2.798, "youngs_modulus_gpa": 99.565, "mean_coordination": 4.297, "mean_bond_length_angstrom": 1.715, "formation_energy_ev_per_atom": -2.946, "static_dielectric_constant": 6.257, "refractive_index": 1.587, "tauc_gap_ev": 6.182, "bulk_modulus_gpa": 72.662, "shear_modulus_gpa": 39.149, "electronic_dielectric_constant": 2.488, "hse06_gap_between_levels_at_gamma_ev": 5.635, "failures": [], "structure_from_the_learned_potential": {"cubic_cell_side_angstrom": 10.783, "positions_angstrom": {"Al": [[1.718, 4.41, 8.767], [10.305, 6.437, 2.102], [9.099, 10.544, 0.863], [10.391, 9.144, 9.104], [1.626, 4.331, 0.924], [4.924, 9.233, 5.101], [0.625, 6.657, 9.741], [7.036, 3.105, 2.332], [9.384, 4.546, 8.561], [3.477, 8.814, 1.542], [8.012, 7.345, 9.27], [1.344, 4.911, 4.155], [8.927, 2.137, 6.739], [9.902, 9.44, 3.442], [6.745, 3.311, 5.482], [9.802, 3.68, 4.043], [1.147, 0.065, 0.179], [0.11, 2.111, 9.562], [5.954, 5.629, 3.844], [5.937, 2.149, 8.164], [1.469, 1.791, 5.295], [5.143, 4.243, 10.5]], "O": [[9.751, 0.025, 2.419], [2.087, 5.986, 5.365], [5.38, 10.237, 3.787], [6.622, 4.019, 3.736], [8.124, 9.275, 8.938], [3.037, 2.802, 5.372], [3.132, 10.284, 8.534], [6.773, 4.176, 0.816], [5.068, 3.762, 6.62], [4.664, 10.079, 6.532], [3.57, 8.028, 5.065], [6.354, 1.545, 2.309], [4.486, 5.741, 4.834], [2.086, 1.01, 1.341], [3.963, 7.966, 9.316], [5.895, 1.829, 4.905], [0.651, 5.919, 0.644], [3.521, 4.573, 0.631], [10.698, 1.356, 6.229], [6.331, 8.24, 5.427], [10.487, 9.906, 5.066], [1.045, 0.72, 9.351], [9.011, 5.226, 6.992], [2.574, 9.553, 0.156], [8.097, 0.549, 10.318], [9.29, 3.735, 0.112], [10.521, 8.012, 2.698], [8.544, 7.173, 5.545], [7.309, 6.938, 7.691], [6.829, 7.492, 10.612], [5.095, 5.695, 2.322], [7.749, 9.328, 1.231], [0.19, 5.254, 8.675], [8.744, 5.95, 1.431], [10.248, 1.511, 0.399], [7.113, 6.922, 3.502], [10.462, 9.782, 10.753], [8.231, 9.123, 4.01], [2.433, 5.925, 9.264], [1.302, 3.396, 10.124], [1.304, 8.296, 9.125], [9.791, 7.485, 9.421], [6.068, 9.834, 10.232], [10.46, 5.316, 3.55], [6.547, 0.482, 8.337], [2.865, 9.897, 2.773], [4.22, 1.682, 7.412], [3.041, 7.165, 1.531], [10.533, 9.838, 7.515], [6.884, 5.316, 5.751], [5.402, 2.816, 9.632], [2.249, 0.497, 6.228], [0.643, 3.378, 4.762], [8.166, 5.433, 9.591], [5.25, 8.714, 1.426], [3.886, 1.417, 3.04], [7.281, 2.748, 7.192], [2.735, 3.681, 7.622], [8.665, 3.089, 5.227], [3.808, 6.551, 7.106], [0.525, 3.379, 1.907], [1.512, 1.005, 3.726], [9.779, 2.809, 8.313], [8.646, 0.344, 6.526], [8.883, 2.985, 2.528], [2.359, 4.968, 2.699], [5.055, 5.558, 9.35]], "P": [[6.497, 8.782, 0.588], [10.097, 10.657, 6.311], [7.882, 6.131, 6.545], [3.755, 3.046, 6.667], [3.49, 6.596, 5.572], [2.588, 0.634, 2.74], [7.527, 7.94, 4.547], [7.249, 10.475, 9.387]], "Si": [[3.594, 5.717, 1.889], [9.967, 2.812, 1.302], [8.188, 4.939, 0.367], [2.755, 9.027, 9.4], [3.905, 6.456, 8.753], [5.464, 1.038, 3.579], [3.486, 0.144, 7.112]]}}, "structure_relaxed_by_dft": {"cubic_cell_side_angstrom": 10.778, "positions_angstrom": {"Al": [[1.726, 4.411, 8.758], [10.308, 6.439, 2.09], [9.082, 10.528, 0.874], [10.391, 9.15, 9.101], [1.62, 4.319, 0.915], [4.922, 9.238, 5.1], [0.63, 6.657, 9.729], [7.036, 3.107, 2.326], [9.384, 4.531, 8.555], [3.474, 8.808, 1.551], [8.015, 7.34, 9.26], [1.339, 4.913, 4.158], [8.919, 2.132, 6.723], [9.896, 9.437, 3.438], [6.738, 3.313, 5.482], [9.794, 3.68, 4.034], [1.126, 0.056, 0.195], [0.119, 2.09, 9.54], [5.951, 5.62, 3.844], [5.946, 2.14, 8.173], [1.461, 1.802, 5.301], [5.14, 4.242, 10.502]], "O": [[9.73, 0.041, 2.429], [2.097, 5.985, 5.36], [5.378, 10.229, 3.775], [6.623, 4.014, 3.735], [8.12, 9.27, 8.938], [3.034, 2.803, 5.369], [3.17, 10.303, 8.56], [6.775, 4.174, 0.813], [5.07, 3.775, 6.575], [4.656, 10.103, 6.517], [3.57, 8.038, 5.078], [6.345, 1.549, 2.296], [4.491, 5.762, 4.829], [2.063, 1.007, 1.352], [3.969, 7.969, 9.318], [5.89, 1.829, 4.898], [0.652, 5.91, 0.636], [3.508, 4.565, 0.624], [10.677, 1.348, 6.217], [6.33, 8.249, 5.424], [10.473, 9.893, 5.063], [1.022, 0.67, 9.343], [9.011, 5.229, 6.993], [2.572, 9.55, 0.171], [8.092, 0.541, 10.323], [9.285, 3.728, 0.105], [10.517, 8.019, 2.682], [8.534, 7.167, 5.535], [7.308, 6.939, 7.681], [6.836, 7.486, 10.605], [5.097, 5.658, 2.317], [7.731, 9.32, 1.242], [0.192, 5.246, 8.672], [8.751, 5.957, 1.416], [10.25, 1.5, 0.385], [7.096, 6.924, 3.501], [10.443, 9.76, 10.767], [8.232, 9.111, 4.006], [2.431, 5.931, 9.256], [1.305, 3.375, 10.102], [1.31, 8.305, 9.126], [9.794, 7.485, 9.408], [6.065, 9.823, 10.234], [10.456, 5.313, 3.536], [6.546, 0.477, 8.346], [2.862, 9.897, 2.777], [4.233, 1.705, 7.414], [3.041, 7.158, 1.556], [10.509, 9.828, 7.505], [6.885, 5.313, 5.745], [5.411, 2.817, 9.634], [2.232, 0.534, 6.279], [0.637, 3.381, 4.765], [8.168, 5.429, 9.578], [5.243, 8.687, 1.42], [3.879, 1.419, 3.032], [7.276, 2.742, 7.19], [2.754, 3.698, 7.611], [8.659, 3.09, 5.22], [3.811, 6.554, 7.101], [0.53, 3.364, 1.901], [1.521, 1.0, 3.743], [9.777, 2.794, 8.298], [8.628, 0.338, 6.509], [8.876, 2.986, 2.521], [2.355, 4.954, 2.704], [5.057, 5.555, 9.349]], "P": [[6.49, 8.768, 0.588], [10.079, 10.646, 6.302], [7.882, 6.125, 6.542], [3.763, 3.058, 6.653], [3.49, 6.602, 5.573], [2.581, 0.635, 2.742], [7.519, 7.938, 4.544], [7.245, 10.464, 9.392]], "Si": [[3.591, 5.701, 1.894], [9.963, 2.801, 1.294], [8.186, 4.938, 0.361], [2.764, 9.036, 9.407], [3.909, 6.459, 8.75], [5.461, 1.037, 3.569], [3.491, 0.168, 7.131]]}}, "run_times": ["melt and quench on the learned potential PET-MAD-S 1.6 (with VASP's single points, to correct its pressure), 6 runs (96 to 104 atoms): 4,772 to 5,291 s each on 4 vCPUs (Intel Xeon).", "r²SCAN+rVV10 relaxation in VASP, 6 runs (96 to 104 atoms): 235 to 337 s each on 16 vCPUs (AMD EPYC).", "r²SCAN response to a field in VASP, 4 runs (96 to 104 atoms): 905 to 1,667 s each on 16 vCPUs (AMD EPYC).", "r²SCAN+rVV10 force constants in VASP, 4 runs (96 to 104 atoms): 578 to 780 s each on 16 vCPUs (AMD EPYC).", "r²SCAN+rVV10 elastic constants in VASP, 6 runs (96 to 104 atoms): 615 to 1,275 s each on 16 vCPUs (AMD EPYC, Intel Xeon).", "HSE06 levels in VASP, 4 runs (96 to 104 atoms): 124 to 223 s each on 16 vCPUs (AMD EPYC).", "r²SCAN optical spectrum in VASP, 4 runs (96 to 104 atoms): 326 to 552 s each on 16 vCPUs (AMD EPYC).", "r²SCAN response to a field in VASP (again, by damped steps, as the Born charges had missed their sum rule) (96 atoms): 1,561 s on 16 vCPUs (AMD EPYC)."]}